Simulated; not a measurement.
{"formula": "K2RuF8", "space_group": "C2/m", "property": "altermagnetism and spin splitting", "method": {"name": "r²SCAN", "program": "dft", "known_error": "Its classing of a given order agreed with a second analysis for all 137 antiferromagnets in our tests, so it is as sure as the calculated order and structure."}, "notes": ["The remaining notes are on the crystal's structure and ground state.", "r²SCAN can choose the wrong magnetic order, or give one to a crystal that really has none."], "caution": "The crystal's structure or ground state is in some doubt; see the notes after the results.", "structure": {"cell": {"a": 10.968, "b": 7.963, "c": 4.898, "beta": 113.78}, "sites": [["K", "4i", 0.3297, 0, 0.6931], ["Ru", "2a", 0, 0, 0], ["F", "4i", 0.1063, 0, 0.7855], ["F", "4i", 0.4301, 0, 0.2941], ["F", "8j", 0.1112, 0.165, 0.2495]], "relaxed_in": "r²SCAN", "starting_structure": "a calculated one from the Alexandria database"}, "values": {"is_altermagnet": false, "largest_spin_moment_within_a_sphere_μB": 1.61}, "ground_state": {"method": "r²SCAN", "program": "dft", "energy_above_hull_meV_per_atom": 31, "magnetic_order": "antiferromagnetic"}, "notes_on_the_results": {"notes": ["In the calculated order, spins are opposed in all of the Ru–Ru pairs at 4.90 Å and in half at 6.78 Å. The real crystal's pattern can be another.", "It isn't an altermagnet, since a translation takes one spin's atoms to the other's, which makes the two spins' bands the same at every k-point. None of the orders that were searched is one.", "The remaining notes are on the crystal's structure and ground state.", "Without a U, the gap in r²SCAN of a compound with moments on an open d shell can be several times too narrow.", "The ground state leaves out spin–orbit coupling, which is strong on Ru, and can change or remove the moments, and with them the order and any gap."]}}